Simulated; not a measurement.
{"formula": "C28H18Cl6Cu2N2O16", "space_group": "P-1", "property": "magnetic ground state among collinear orders", "method": {"name": "r²SCAN+rVV10", "program": "dft", "known_error": "On insulators without a U in our tests, it told rightly whether a magnet has a net moment or is an antiferromagnet in 124 of 135, missed measured ordered moments by 0.4 μB on average, and gave an order to 9 of 22 that really have none. Its competing phases and elements may have used any of our builds. Put on one zero, their energies agreed within 0.13 meV per atom in nine of ten, but about one magnetic run in fifty ended in another state."}, "notes": ["The moments are spins alone, and a site's is that within a sphere whose radius is about 0.4 of its atom's shortest bond.", "A label such as O4 counts that element's sites, in the structure's order.", "r²SCAN binds monovalent Cu in oxides too weakly against divalent Cu and the metal, by about 0.1 eV for each Cu atom in our test against measurement. So it makes Cu₂O unstable against CuO and Cu, though the real one is stable. r²SCAN binds monovalent Cu in halides too weakly against divalent Cu and the metal, by 0.3 to 0.5 eV for each Cu atom in our tests against measurement. So it makes the real CuCl, CuBr and CuI unstable, and halides with less Cu too stable.", "Without a U, the gap in r²SCAN+rVV10 of a compound with moments on an open d shell can be several times too narrow."], "caution": "Some of these results are doubtful; see the notes after them.", "values": {"magnetic_order": "antiferromagnetic", "kind_of_order_is_decided_in_this_method": true, "net_moment_μB_per_formula_unit": 0.0, "site_moments_μB": {"Cu": [0.71, -0.71], "O4": [0.05, -0.05], "O6": [0.05, -0.05], "O7": [0.06, -0.06], "O8": [0.06, -0.06]}, "list_of_orders": [{"order": "the ground state's order (spins opposed in all of the Cu–Cu pairs at 3.86 Å, all at 6.73 Å, all at 7.61 Å and all at 9.56 Å)", "energy_meV_per_magnetic_atom": -3.4}, {"order": "spins opposed in all of the Cu–Cu pairs at 3.86 Å, none at 6.73 Å, all at 7.61 Å and all at 9.56 Å", "energy_meV_per_magnetic_atom": -3.4}, {"order": "spins opposed in all of the Cu–Cu pairs at 3.86 Å, none at 6.73 Å, all at 7.61 Å and none at 9.56 Å", "energy_meV_per_magnetic_atom": -3.4}, {"order": "spins opposed in all of the Cu–Cu pairs at 3.86 Å, all at 6.73 Å, all at 7.61 Å and none at 9.56 Å", "energy_meV_per_magnetic_atom": -3.4}, {"order": "parallel spins", "energy_meV_per_magnetic_atom": 0}]}, "structure": {"cell": {"a": 9.322, "b": 9.246, "c": 10.109, "alpha": 79.62, "beta": 91.81, "gamma": 65.71}, "sites": [["N", "2i", 0.1208, 0.3052, 0.3868], ["H", "2i", 0.0098, 0.4206, 0.8828], ["H", "2i", 0.0066, 0.3962, 0.3595], ["H", "2i", 0.0527, 0.2451, 0.5736], ["H", "2i", 0.1232, 0.5018, 0.9124], ["H", "2i", 0.1973, 0.3546, 0.2017], ["H", "2i", 0.2168, 0.5369, 0.4993], ["H", "2i", 0.263, 0.4124, 0.6384], ["H", "2i", 0.3148, 0.0207, 0.6592], ["H", "2i", 0.4668, 0.1407, 0.2707], ["Cu", "2i", 0.2985, 0.1778, 0.9246], ["C", "2i", 0.0201, 0.0061, 0.1425], ["C", "2i", 0.0881, 0.0476, 0.9039], ["C", "2i", 0.1092, 0.054, 0.0512], ["C", "2i", 0.1497, 0.2146, 0.5123], ["C", "2i", 0.2314, 0.2778, 0.3018], ["C", "2i", 0.2533, 0.6443, 0.0815], ["C", "2i", 0.2728, 0.6483, 0.2336], ["C", "2i", 0.2974, 0.091, 0.558], ["C", "2i", 0.3504, 0.6883, 0.9945], ["C", "2i", 0.3873, 0.6988, 0.2785], ["C", "2i", 0.382, 0.1574, 0.3434], ["C", "2i", 0.419, 0.0628, 0.4749], ["C", "2i", 0.4606, 0.737, 0.0432], ["C", "2i", 0.4791, 0.7425, 0.1902], ["O", "2i", 0.1081, 0.4288, 0.8604], ["O", "2i", 0.1504, 0.6023, 0.0439], ["O", "2i", 0.1848, 0.5164, 0.5888], ["O", "2i", 0.1734, 0.0949, 0.8294], ["O", "2i", 0.1874, 0.6059, 0.3065], ["O", "2i", 0.2123, 0.1026, 0.0816], ["O", "2i", 0.4142, 0.2125, 0.7762], ["O", "2i", 0.4485, 0.2206, 0.0296], ["Cl", "2i", 0.0412, 0.0137, 0.31], ["Cl", "2i", 0.3345, 0.6768, 0.8264], ["Cl", "2i", 0.4108, 0.7056, 0.4466]], "relaxed_in": "r²SCAN+rVV10", "starting_structure": "a measured one from the Crystallography Open Database"}, "ground_state": {"method": "r²SCAN+rVV10", "program": "dft", "energy_above_hull_meV_per_atom": 271}, "notes_on_the_results": {"notes": ["By their coarse meshes of k-points, the list's energies can be several meV off.", "Its volume ends 6% smaller than in the measured structure from which it began. The calculation leaves out thermal and zero-point expansion.", "Spins are opposed in all of the Cu–Cu pairs at 3.86 Å. The spins form alternating (100) layers, 3.4 to 5.0 Å apart.", "This is the lowest state found from 17 collinear starts. The list's distances and energies, per Cu, are from rougher runs with fewer k-points, on the structure relaxed from parallel spins. With the full k-points, and relaxed only where that promised a gain, this state lies 3.4 meV per Cu below parallel spins. Relaxing this order promised next to no gain, so its structure is the one to which the parallel start relaxed. The list leaves out further states, from −3.4 up."]}}